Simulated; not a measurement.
{"formula": "K2Po(OH)6", "space_group": "R-3", "property": "refractive index and optical absorption", "method": {"name": "r²SCAN by independent particles, moved to HSE06's gap, without excitons, local fields, phonons or spin–orbit coupling", "program": "dft", "known_error": "In our tests on 54 crystals with direct gaps over 1.2 eV, it missed the refractive index measured below the gap by 3% on average, while Abbe numbers were about a quarter too high, and absorption near the edge was often only half the measured."}, "notes": ["If p, d or f levels of Po form a band edge, spin–orbit coupling mixes them, which can shrink the spread between polarisations.", "The onsets share the error of HSE06's gap. We have no test against measurement on compounds of Po or At, and in our tests on 56 of Tl, Pb or Bi, HSE06 without spin–orbit coupling missed the measured gap by 0.5 eV on average, and was usually too wide.", "Coordinates of k are in the reciprocal axes of the conventional cell.", "The remaining notes are on the crystal's structure and ground state.", "Nearly all the compounds of Po from which the hull is built are copies of like elements' compounds, so a missing competing phase is likelier than usual.", "Without spin–orbit coupling, the gap in r²SCAN of a compound of Pb, Bi or Po can be far wider than the real one, as it is in PbTe and Bi₂Te₃.", "With spin–orbit coupling a gap in r²SCAN is usually too narrow, so it needn't be nearer the real one than the gap without."], "caution": "Some of these results are doubtful; see the notes after them.", "values": {"refractive_index_at_long_wavelengths": 1.8, "electronic_permittivity": 3.23, "refractive_index_at_589_nm": 1.84, "refractive_index_at_589_nm_by_polarisation": {"across c": 1.84, "along c": 1.85}, "birefringence_at_long_wavelengths": 0.005, "birefringence_at_589_nm": 0.008, "abbe_number": 25, "onset_of_direct_absorption_at_1_per_μm_eV": 4.5, "onset_above_band_gap_eV": 0.15, "onset_of_direct_absorption_at_10_per_μm_eV": 4.83, "direct_absorption_at_589_nm_per_μm": 0, "efficiency_of_an_ideal_solar_cell_0.5_μm_thick_by_direct_absorption_percent": 0.0}, "structure": {"cell": {"a": 6.764, "c": 12.911}, "sites": [["K", "6c", 0, 0, 0.2892], ["Po", "3a", 0, 0, 0], ["O", "18f", 0.0232, 0.4398, 0.7635], ["H", "18f", 0.0095, 0.4616, 0.1925]], "relaxed_in": "r²SCAN", "starting_structure": "a guess, made by putting other elements into another crystal's structure, with its cell estimated from like compounds, by learned potentials and a fit to DFT's volumes"}, "ground_state": {"method": "r²SCAN", "program": "dft", "energy_above_hull_meV_per_atom": 5, "magnetic_order": "none"}, "notes_on_the_results": {"notes": ["Every transition is moved up by 0.72 eV, which makes the least direct gap 4.49 eV, as in HSE06. The band gap in HSE06 is 4.35 eV, and without phonons nothing is absorbed between the two.", "The transition across r²SCAN's least direct gap, at the zone-boundary point k = (0, 0, 1.5), is allowed: its Kane energy 2|p|²/m is 1.96 eV, as a mean over polarisations (0.00 across c and 5.9 along c).", "Some polarisation reaches 1 per μm at 4.49 eV, and at 4.80 eV all of them do, a spread of 0.31 eV. By axis, it is first reached at 4.80 eV across c and 4.49 eV along c.", "Up to 11 eV, the mean ε₂, smoothed by 0.1 eV, has peaks of 3.5 at 5.2 eV, 3.0 at 6.0 eV, 6.2 at 7.2 eV and 1.8 at 10.7 eV.", "Spin–orbit coupling, which is left out, narrows the least direct gap by 0.83 eV, and may move the onsets by as much."]}, "run_times": {"this_property": ["HSE06 single point with band energies (15 atoms, 50 k-points, bands at 2 k-points): 18 s on 16 vCPUs (Intel Xeon).", "r²SCAN single point with independent-particle optics, 2 runs (15 atoms, 5×5×5 k-mesh): 25 s (1 k-point for the optics, 25 empty bands) and 3.4 min (40 empty bands, k·p interpolation between the k-points) on 4 vCPUs (Intel Xeon).", "Together these used 20 vCPU-minutes."]}}